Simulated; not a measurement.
{"formula": "LiCaSn", "space_group": "P-6m2", "property": "electron–phonon coupling and superconductivity", "method": {"name": "Harmonic phonons and their coupling to the electrons by linear response in PBEsol, with spin–orbit coupling, and then the isotropic Eliashberg equations, with an assumed μ* of 0.13, the conventional value (arXiv:cond-mat/9604124), which we take at the phonons' root mean square energy", "program": "dft", "known_error": "In our tests on 11 heavy superconductors it gave 0.4 to 3.4 times the measured transition temperatures, and typically 0.8 times."}, "notes": ["The mesh of phonons stands for a supercell 15 Å wide. The electrons' smearing of 0.4 eV, with which the phonons were calculated, can hide a weak charge-density wave. For the sums over the Fermi surface, the phonons and their coupling were interpolated onto a much denser mesh.", "With an eighth of the points on the mesh for the Fermi surface, λ comes out within 1%. The full mesh's density of states is within 3% of the converged one. The phonons' own mesh wasn't refined. At q = (0.5, 0, 0) and q = (0.5, 0, 0.5) in the reciprocal axes of the cell that is given, where a distortion would double the primitive cell, the phonons are merely interpolated, so an instability there could be missed.", "A transition temperature of zero means that none was found down to 0.1 K.", "It's in PBEsol since we don't run r²SCAN's linear response with spin–orbit coupling."], "caution": "Some of these results are doubtful; see the notes after them.", "structure": {"cell": {"a": 4.902, "c": 10.809}, "sites": [["Li", "1a", 0, 0, 0], ["Li", "2h", "1/3", "2/3", 0.303], ["Ca", "1f", "2/3", "1/3", 0.5], ["Ca", "2i", "2/3", "1/3", 0.1672], ["Sn", "1c", "1/3", "2/3", 0], ["Sn", "2g", 0, 0, 0.3538]], "relaxed_in": "r²SCAN", "starting_structure": "a calculated one from the Materials Project"}, "values": {"electron_phonon_coupling_lambda": 0.27, "lambda_by_the_element_that_moves": {"Li": 0.06, "Ca": 0.09, "Sn": 0.13}, "three_lowest_branches_share_of_lambda_percent": 26, "most_strongly_coupled_share_of_the_zone_that_gives_half_of_lambda_percent": 33, "superconducting_temperature_K": 0.0, "superconducting_temperature_at_other_mu_star_K": {"0.10": 0, "0.16": 0}, "superconducting_temperature_anisotropic_K": 0.0, "sommerfeld_coefficient_with_phonon_enhancement_mJ_per_K2_per_mol_of_formula_units": 3.0, "states_of_both_spins_at_fermi_level_per_eV_per_atom": 0.34, "plasma_energy_eV": 2.4, "root_mean_square_fermi_speed_1e6_m_per_s": 0.39, "coupling_weighted_logarithmic_mean_phonon_energy_meV": 13, "coupling_weighted_root_mean_square_phonon_energy_meV": 19, "lambda_times_mean_square_phonon_energy_meV2": 99, "phonon_energy_below_which_half_of_lambda_lies_meV": 12, "highest_phonon_energy_meV": 46}, "ground_state": {"method": "r²SCAN", "program": "dft", "energy_above_hull_meV_per_atom": 0, "magnetic_order": "none"}, "notes_on_the_results": {"notes": ["The values aren't for the structure given, but for the one to which it relaxes again in PBEsol without spin–orbit coupling, where its volume is 3.3% smaller.", "The remaining notes are on the crystal's structure and ground state.", "The crystal's relaxation began in space group P3m1 with 9 atoms in the primitive cell, and ended within 0.03 Å of the higher symmetry of space group P-6m2."]}, "run_times": {"this_property": ["PBEsol single point, 2 runs (9 atoms): 8 s (75 k-points) and 16 s (500 k-points) on 4 vCPUs (Intel Xeon).", "PBEsol relaxation (9 atoms, 256 k-points, 5 steps): 26 s on 4 vCPUs (Intel Xeon).", "PBEsol+SOC DFPT electron–phonon coupling with its ground state, Boltzmann resistivity and Eliashberg equations (9 atoms, 144 k-points, 18-point q-mesh, 3,888-point fine k- and q-mesh): 31 min on 60 vCPUs (AMD EPYC).", "Together these used 31 vCPU-hours."]}}